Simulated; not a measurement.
{"fragment": "Cl", "formula": "Cl", "covered_by": "I*, 5 in the cell, or 4.9 a nm²", "face": "RhAl(110)", "about": "Part of a network of reactions for the thermal atomic layer deposition of RhAl on itself. The slab was cut from the crystal at rev-vdW-DF2's lattice (a = 2.990 Å), and is 6.4 Å thick, with its lowest 50% of atoms held and Al and Rh outermost. In rev-vdW-DF2 it had the lowest surface energy of 8 endings of 5 low-index faces that aren't polar, each in its smallest cell, at chemical potentials midway between those of the film's equilibria with its two neighbouring solids. In rev-vdW-DF2's tests of this slab with Cl, CO and an adatom, a finer k-mesh than the energies' moved an energy of adsorption by up to 0.04 eV (2.3%), a wider cell (where the site was the same) by 0.009 eV (0.5%), and more held layers by 0.06 eV (3.7%), where the percentages are of those energies' mean size.", "method": "Plane-wave PAW DFT in our DFT code. rev-vdW-DF2 made the structures and vibrations, from starts that learned potentials proposed, and r²SCAN+rVV10, optB88-vdW and RPBE are single points on those structures. optB88-vdW is close kin to rev-vdW-DF2, so their agreement shows little. RPBE has no dispersion, so it binds large fragments too weakly, to the slab and to each other. A star marks what is adsorbed. Energies are electronic, with no zero-point energy unless they say so. PET-MAD ran with D3 dispersion. The slab is Al32Rh32, with its lowest 32 atoms held, in a cell of 1.01 nm² by 22.5 Å, with a dipole correction. Its k-mesh is 2×2 shifted for structures and 3×3 for energies, which are extrapolated from a Gaussian smearing of 0.2 eV. Each energy had a search for lower electronic states. rev-vdW-DF2's also tested for a magnet, and the other methods have spin only where it found one. In a bond or a structure the slab's atoms are marked (s) and the layer's (l), and z is from the slab's highest atom under the layer alone. Atoms count as bonded within 1.22 times the sum of their covalent radii plus 0.1 Å, and hollows of different stacking aren't told apart. Wavenumbers are with the slab held still, so by the reduced mass the stretch of a bond to one of its atoms is too low, by up to about half where that atom is much the lighter. The layer is held still too, so the stretch of a heavy atom's bond to one of its light atoms can be several times too low. The layer's copies are spectators, and whatever the equation names is added to them. Every structure has that same count, which stay whole on the slab but are arranged anew, and its energy is taken against the layer alone, as its own search arranged it, which needn't be the lowest way. What is added can squeeze the spectators into the rest of a small cell, which can cost more than on a wide face at this coverage. Only a metal atom that is added, bare or in a complex, may bond to spectators, and not if one of its ligands is their like. Any other bond to one counts as another species, and so as another step. Whether such a layer would form, or last at a process's temperature, isn't tested here.", "the_layer_alone_in_rev-vdW-DF2": {"copies_by_their_bonds": {"I to 1 Al and 2 Rh": 3, "I to 1 Al and 1 Rh": 2}}, "known_errors": ["Against 9 binding energies of H, O and small molecules on Ru, Rh and Ir, derived from measurements, the mean absolute error was 0.33 eV (29% of the mean size) in rev-vdW-DF2, 0.49 (43%) in r²SCAN+rVV10, 0.33 (29%) in optB88-vdW and 0.29 (25%) in RPBE. In rev-vdW-DF2, all of them were too strong. RPBE's error is mostly that of NH₃ and two alkanes, which it binds too weakly or not at all. In rev-vdW-DF2, 7 differences between them of over 0.2 eV (0.61 on average) were 25% off, and 100% had the right sign. So rev-vdW-DF2 missed our pass mark (0.2 eV and 25%, with differences under 50% off and 85% right in sign). Trends between faces are barely tested. No measured case had a halogen, a precursor or a large ligand, or was on Mo or a compound.", "That check is of clean faces. Among spectators only two values were checked, water's binding among O on Ru and CO's barrier to burning among O on Rh (with 0.44 of a layer, against the measured 0.5), and the mean absolute error was 0.18 eV (20% of the mean size) in rev-vdW-DF2, 0.33 (37%) in r²SCAN+rVV10, 0.18 (21%) in optB88-vdW and 0.27 (30%) in RPBE. These are too few for a pass.", "A lower arrangement may exist. A fragment that is no step's reactant has seldom had such a start.", "Of 161 random states and tops on covered faces, a search twice as long from another seed found one lower by over 0.1 eV for 29 (18%), by 1.12 eV at most, and only a higher one for 25. It found one for 1 of the 2 that had none.", "In 14 random cases with no spin in the narrower cells, VASP's r²SCAN+rVV10 gave the saddles' heights over their two ends within 0.008 eV of this program's on average (1.0% of their mean size), and 0.04 eV at worst."], "search": "The learned potential PET-MAD relaxed 72 starts, and then 32 changes to the lowest. Some were set aside, as it bonded to a spectator (5 starts). Another learned potential relaxed the lowest again. DFT relaxed 5 of the proposed structures.", "reaction": "Cl(g) → Cl*", "its_energy_eV": {"covered": {"rev-vdW-DF2": -2.99, "r²SCAN+rVV10": -2.98, "optB88-vdW": -3.01, "RPBE": -2.35, "range": "0.66 eV, 23% of their mean size (0.03 eV without RPBE)", "signs": "agree"}, "clean": {"rev-vdW-DF2": -3.55, "r²SCAN+rVV10": -3.69, "optB88-vdW": -3.5, "RPBE": -3.0}}, "rise_from_the_clean_face_eV": {"rev-vdW-DF2": 0.56, "r²SCAN+rVV10": 0.71, "optB88-vdW": 0.49, "RPBE": 0.65, "range": "0.22 eV, 37% of their mean size (0.22 eV without RPBE)", "signs": "agree"}, "in_rev-vdW-DF2": {"bonded": "Cl to 1 Al and 1 Rh", "bonded_on_the_clean_face": "Cl to 1 Al and 2 Rh", "bonds_to_the_slab_Å": {"Cl1–Al(s)": [2.31], "Cl1–Rh(s)": [2.58]}, "bader_charge_e": -0.69, "work_function_eV": {"the_layer_alone": 4.95, "with_it": 5.11}, "wavenumbers_cm-1": "87 122 236", "to_the_nearest_spectators_Å": ["Cl1–I(l) 3.91", "Cl1–I(l) 3.96", "Cl1–I(l) 4.13"], "structure_Å": "Cl1 0.00 0.00 1.98; Al(s) 0.25 -1.28 0.06; Rh(s) -0.69 1.18 -0.21; I(l) -2.79 -2.74 2.19; I(l) 2.08 3.35 2.34; I(l) 4.11 -0.27 2.17"}, "run_times": ["a search for a fragment's layers with the learned potential PET-MAD (74 atoms): 1,069 s on 16 vCPUs (AMD EPYC).", "anneals by molecular dynamics, and relaxations with a learned potential, and not DFT (69 atoms): 113 s on one shared H100.", "relaxations with a learned potential, and not DFT, 2 runs (69 to 70 atoms): 1 to 2 s each on one shared H100.", "rev-vdW-DF2 relaxation of a slab in our DFT code, 10 runs (69 to 70 atoms): 32 to 103 s each on 16 vCPUs (AMD EPYC, Intel Xeon).", "rev-vdW-DF2 single point on a slab in our DFT code, with a search for lower electronic states, 3 runs (69 to 70 atoms): 41 to 260 s each on 16 vCPUs (AMD EPYC, Intel Xeon).", "a search for a fragment's poses with the learned potential PET-MAD (65 atoms): 50 s on 16 vCPUs (Intel Xeon).", "a search for a fragment's poses among spectators with the learned potential PET-MAD (70 atoms): 162 s on 16 vCPUs (AMD EPYC).", "r²SCAN+rVV10 single point on a slab in our DFT code, with a search for lower electronic states, 2 runs (69 to 70 atoms): 113 to 138 s each on 16 vCPUs (AMD EPYC).", "optB88-vdW single point on a slab in our DFT code, with a search for lower electronic states, 2 runs (69 to 70 atoms): 37 to 52 s each on 16 vCPUs (AMD EPYC, Intel Xeon).", "RPBE single point on a slab in our DFT code, with a search for lower electronic states, 2 runs (69 to 70 atoms): 27 to 40 s each on 16 vCPUs (AMD EPYC, Intel Xeon).", "rev-vdW-DF2 force constants of an adsorbate by finite differences in our DFT code (70 atoms): 97 s on 16 vCPUs (Intel Xeon)."]}